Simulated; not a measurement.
{"formula": "CrAsO4", "space_group": "Pnma", "property": "magnetic ground state among collinear orders", "method": {"name": "r²SCAN+U (U = 1 eV on Cr)", "program": "dft", "known_error": "On oxides and halides with a U in our tests, it told rightly whether a magnet has a net moment or is an antiferromagnet in 158 of 184, missed measured ordered moments by 0.3 μB on average, and gave an order to 10 of 11 that really have none. Its competing phases and elements may have used one too. Put on one zero, their energies agreed within 0.13 meV per atom in nine of ten, but about one magnetic run in fifty ended in another state."}, "notes": ["The moments are spins alone, and a site's is that within a sphere whose radius is about 0.4 of its atom's shortest bond.", "A real form can lie above another if it is made at high pressure or temperature. DFT can also misrank two forms, as r²SCAN puts rutile above anatase, and hcp Co above bcc.", "In our tests on oxides, the gap in r²SCAN with a U missed measured ones by 0.5 eV on average, and was about as often too wide as too narrow."], "caution": "Some of these results are doubtful; see the notes after them.", "structure": {"cell": {"a": 8.991, "b": 6.28, "c": 4.778}, "sites": [["Cr", "4a", 0, 0, 0], ["As", "4c", 0.1807, 0.25, 0.4775], ["O", "4c", 0.1144, 0.25, 0.8162], ["O", "4c", 0.3707, 0.25, 0.4125], ["O", "8d", 0.1253, 0.0246, 0.3267]], "relaxed_in": "r²SCAN+U (U = 1 eV on Cr)", "starting_structure": "a calculated one from the Materials Project"}, "values": {"magnetic_order": "ferromagnetic", "kind_of_order_is_decided_in_this_method": false, "net_moment_μB_per_formula_unit": 3.0, "magnetisation_T": 0.52, "site_moments_μB": {"Cr": 2.41}, "list_of_orders": [{"order": "spins opposed in none of the Cr–Cr pairs at 3.14 Å, all at 4.78 Å and half at 5.09 Å", "energy_meV_per_magnetic_atom": -0.3}, {"order": "parallel spins", "energy_meV_per_magnetic_atom": 0}, {"order": "spins opposed in half of the Cr–Cr pairs at 3.14 Å, all at 4.78 Å and half at 5.09 Å", "energy_meV_per_magnetic_atom": 0.9}, {"order": "spins opposed in none of the Cr–Cr pairs at 3.14 Å, none at 4.78 Å and half at 5.09 Å", "energy_meV_per_magnetic_atom": 1.2}, {"order": "spins opposed in all of the Cr–Cr pairs at 3.14 Å, none at 4.78 Å and all at 5.09 Å", "energy_meV_per_magnetic_atom": 2.0}]}, "ground_state": {"method": "r²SCAN+U", "program": "dft", "energy_above_hull_meV_per_atom": 19}, "notes_on_the_results": {"notes": ["By their coarse meshes of k-points, the list's energies can be several meV off.", "The crystal lies 19 meV per atom above another structure of this formula, one from our own calculations in space group Pbcn.", "The magnetic order is undecided, since the lowest states are too close to rank with confidence. One of them has opposed spins and no net moment, and the values are for another.", "No state is clearly lower than this one, of those found from 16 collinear starts. The list's distances and energies, per Cr, are from rougher runs with fewer k-points, on the structure relaxed from parallel spins. With the full k-points, and relaxed only where that promised a gain, the best other state lies 0.3 meV per Cr lower. That is so slight that parallel spins are shown by convention. The best other state turns over less often than the simplest orders do, as with two layers up and two down. Against parallel spins, one of the simplest lies at +1.6 meV per Cr with the full k-points, and any that had only a rougher run may lie lower. The gap depends on the order: in r²SCAN+U and on the same k-points, another state, with opposed spins and no net moment, has a gap that is 0.28 eV wider. In the rougher runs, an opposed order at +2.5 meV per Cr has a gap in r²SCAN+U that is 0.35 eV wider than parallel spins'. The list leaves out further states, from +1.4 up."]}}